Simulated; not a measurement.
{"material": "amorphous Si₀.₉Ga₀.₁O₁.₆₇N₀.₁₉ on 4H-SiC", "family": "amorphous insulators on GaN and silicon carbide", "design": {"channel": "4H-SiC", "host": "Si", "guest": "Ga", "share": 0.1, "nitrogen": 0.1}, "what": "one periodic stack of amorphous Si₀.₉Ga₀.₁O₁.₆₇N₀.₁₉ and 4H-SiC(0001), with two interfaces", "formula": "Ga4C120H24N8O76Si155", "method": "Quenched from the melt with the learned potential PET-MAD, and partly relaxed in r²SCAN with the channel's inner planes held. The barriers use this stack's line-up, HSE06 edges for the channel, and dielectric-dependent PBE0 edges for the vibrating glass. The channel is two mirrored halves, whose backs are capped with hydrogen and face each other across a gap.", "check_against_measurements": {"summary": "Barriers for holes were compared with 18 photoemission values from three groups, mostly of simple oxides on GaN. A change of insulator within one group's values was 0.63 eV off, against 1.03 eV for predicting no change, but among the metal oxides alone it was hardly better than predicting no change. Barriers for electrons failed the same check (1.6 eV off, no better than no change), and oxynitrides, the interface's own dipole and the other properties are unchecked.", "properties": {"barrier for holes": {"bar": "missed, with an error in a change of 0.63 eV, where 0.5 was allowed and predicting no change gives 1.03", "least_change_taken_as_resolved": "0.65 eV"}}, "failed": {"barrier for electrons": "an error in a change of 1.63 eV, against a bar of 0.50 and 1.60 for predicting no change"}}, "known_limit": "Against 12 measured cases on GaN and SiC, ten of this method's conduction edges were within about 0.8 eV, as often high as low. MgO's was about 3 eV too low, and that of an oxide of Al and Ti 1.5 eV too high. So a change in the barrier for electrons between insulators was no better than predicting none.", "caveats": ["By our own rule, a cell is partly crystallised if its cations' strongest Bragg peak is over half a perfect crystal's. Glassy ones have 0.15 to 0.4 of it, and some lie between.", "The hybrid's gaps of these glasses can miss those of real films by about 2 eV either way. Silica's is 9.9 eV against a measured 8.9 (Afanas'ev and Stesmans, 2000), and MgO's barriers on GaN are 2.3 eV for holes and 0.1 for electrons, against a measured 1.2 and 2.8 (Supardan and colleagues, 2019)."], "against_photoemission": "This very pair wasn't compared. In the check's SiO₂ on 4H-SiC, the insulator's conduction edge over the channel's valence edge is 0.13 eV above one group's measured value, and the barrier for holes is 0.88 eV above one group's measured value. Nitrogen moves the valence edge, and this design may miss by another amount.", "quench_ps": 13.8, "partly_crystallised": false, "strongest_bragg_peak_of_the_cations": 0.31, "barriers_ev": {"electrons": 0.576, "holes": 4.461}, "r2scan_gap_at_one_k_point_ev": 0.196, "largest_force_left_ev_angstrom": 0.072, "structure_from_learned_potential": {"lattice_angstrom": [[9.228, 5.328, 0.0], [-9.228, 5.328, 0.0], [0.0, 0.0, 46.273]], "sites_fractional": [["Si", 0.0004, 0.5015, 0.5909], ["Si", 0.1674, 0.8349, 0.5916], ["Si", 0.9967, 0.9962, 0.5922], ["Si", 0.1603, 0.3323, 0.5928], ["Si", 0.3382, 0.6708, 0.5932], ["Si", 0.337, 0.1741, 0.5937], ["Si", 0.5048, 0.5001, 0.5913], ["Si", 0.6725, 0.8323, 0.5908], ["Si", 0.5015, 0.998, 0.5917], ["Si", 0.6616, 0.3261, 0.5903], ["Si", 0.834, 0.6611, 0.5924], ["Si", 0.8284, 0.17, 0.596], ["C", 0.1709, 0.669, 0.5786], ["C", 0.3349, 0.004, 0.5797], ["C", 0.1657, 0.1659, 0.5803], ["C", 0.3334, 0.5, 0.5803], ["C", 0.5035, 0.8322, 0.5784], ["C", 0.4991, 0.3331, 0.5774], ["C", 0.6696, 0.6648, 0.5777], ["C", 0.8347, 0.0045, 0.5792], ["C", 0.6642, 0.1627, 0.5777], ["C", 0.8308, 0.4963, 0.5782], ["C", 0.9991, 0.8308, 0.5782], ["C", 0.9975, 0.3333, 0.5788], ["Si", 0.1678, 0.6671, 0.5379], ["Si", 0.3338, 0.0016, 0.5383], ["Si", 0.1663, 0.1663, 0.5385], ["Si", 0.333, 0.5002, 0.5385], ["Si", 0.5007, 0.8332, 0.5378], ["Si", 0.4995, 0.3328, 0.5373], ["Si", 0.6675, 0.6662, 0.5375], ["Si", 0.8336, 0.0017, 0.5384], ["Si", 0.6666, 0.1656, 0.5377], ["Si", 0.8326, 0.4995, 0.5376], ["Si", 0.9994, 0.8327, 0.5378], ["Si", 0.9989, 0.3326, 0.5382], ["C", 0.1667, 0.5, 0.5243], ["C", 0.3333, 0.8333, 0.5243], ["C", 0.1667, 1.0, 0.5243], ["C", 0.3333, 0.3333, 0.5243], ["C", 0.5, 0.6667, 0.5243], ["C", 0.5, 0.1667, 0.5243], ["C", 0.6667, 0.5, 0.5243], ["C", 0.8333, 0.8333, 0.5243], ["C", 0.6667, 1.0, 0.5243], ["C", 0.8333, 0.3333, 0.5243], ["C", 0.0, 0.6667, 0.5243], ["C", 0.0, 0.1667, 0.5243], ["Si", 0.1667, 0.5, 0.4834], ["Si", 0.3333, 0.8333, 0.4834], ["Si", 0.1667, 1.0, 0.4834], ["Si", 0.3333, 0.3333, 0.4834], ["Si", 0.5, 0.6667, 0.4834], ["Si", 0.5, 0.1667, 0.4834], ["Si", 0.6667, 0.5, 0.4834], ["Si", 0.8333, 0.8333, 0.4834], ["Si", 0.6667, 1.0, 0.4834], ["Si", 0.8333, 0.3333, 0.4834], ["Si", 0.0, 0.6667, 0.4834], ["Si", 0.0, 0.1667, 0.4834], ["C", 0.1667, 0.6667, 0.4698], ["C", 0.3333, 0.0, 0.4698], ["C", 0.1667, 0.1667, 0.4698], ["C", 0.3333, 0.5, 0.4698], ["C", 0.5, 0.8333, 0.4698], ["C", 0.5, 0.3333, 0.4698], ["C", 0.6667, 0.6667, 0.4698], ["C", 0.8333, 0.0, 0.4698], ["C", 0.6667, 0.1667, 0.4698], ["C", 0.8333, 0.5, 0.4698], ["C", 0.0, 0.8333, 0.4698], ["C", 0.0, 0.3333, 0.4698], ["Si", 0.1667, 0.6667, 0.429], ["Si", 0.3333, 0.0, 0.429], ["Si", 0.1667, 0.1667, 0.429], ["Si", 0.3333, 0.5, 0.429], ["Si", 0.5, 0.8333, 0.429], ["Si", 0.5, 0.3333, 0.429], ["Si", 0.6667, 0.6667, 0.429], ["Si", 0.8333, 0.0, 0.429], ["Si", 0.6667, 0.1667, 0.429], ["Si", 0.8333, 0.5, 0.429], ["Si", 0.0, 0.8333, 0.429], ["Si", 0.0, 0.3333, 0.429], ["C", 1.0, 0.5, 0.4155], ["C", 0.1667, 0.8333, 0.4155], ["C", 0.0, 0.0, 0.4155], ["C", 0.1667, 0.3333, 0.4155], ["C", 0.3333, 0.6667, 0.4155], ["C", 0.3333, 0.1667, 0.4155], ["C", 0.5, 0.5, 0.4155], ["C", 0.6667, 0.8333, 0.4155], ["C", 0.5, 1.0, 0.4155], ["C", 0.6667, 0.3333, 0.4155], ["C", 0.8333, 0.6667, 0.4155], ["C", 0.8333, 0.1667, 0.4155], ["Si", 1.0, 0.5, 0.3746], ["Si", 0.1667, 0.8333, 0.3746], ["Si", 0.0, 0.0, 0.3746], ["Si", 0.1667, 0.3333, 0.3746], ["Si", 0.3333, 0.6667, 0.3746], ["Si", 0.3333, 0.1667, 0.3746], ["Si", 0.5, 0.5, 0.3746], ["Si", 0.6667, 0.8333, 0.3746], ["Si", 0.5, 1.0, 0.3746], ["Si", 0.6667, 0.3333, 0.3746], ["Si", 0.8333, 0.6667, 0.3746], ["Si", 0.8333, 0.1667, 0.3746], ["C", 0.1667, 0.6667, 0.3609], ["C", 0.3333, 0.0, 0.3609], ["C", 0.1667, 0.1667, 0.3609], ["C", 0.3333, 0.5, 0.3609], ["C", 0.5, 0.8333, 0.3609], ["C", 0.5, 0.3333, 0.3609], ["C", 0.6667, 0.6667, 0.3609], ["C", 0.8333, 0.0, 0.3609], ["C", 0.6667, 0.1667, 0.3609], ["C", 0.8333, 0.5, 0.3609], ["C", 0.0, 0.8333, 0.3609], ["C", 0.0, 0.3333, 0.3609], ["H", 0.1667, 0.6667, 0.3378], ["H", 0.3333, 0.0, 0.3378], ["H", 0.1667, 0.1667, 0.3378], ["H", 0.3333, 0.5, 0.3378], ["H", 0.5, 0.8333, 0.3378], ["H", 0.5, 0.3333, 0.3378], ["H", 0.6667, 0.6667, 0.3378], ["H", 0.8333, 0.0, 0.3378], ["H", 0.6667, 0.1667, 0.3378], ["H", 0.8333, 0.5, 0.3378], ["H", 0.0, 0.8333, 0.3378], ["H", 0.0, 0.3333, 0.3378], ["Si", 0.994, 0.4966, 0.9988], ["Si", 0.1732, 0.8334, 0.0002], ["Si", 0.0021, 0.0101, 0.9991], ["Si", 0.1717, 0.3396, 0.9993], ["Si", 0.329, 0.6635, 0.0025], ["Si", 0.3355, 0.1674, 0.9987], ["Si", 0.4994, 0.5047, 0.9999], ["Si", 0.6646, 0.8478, 0.9988], ["Si", 0.5002, 0.0074, 0.0036], ["Si", 0.6707, 0.336, 0.9982], ["Si", 0.8314, 0.6761, 0.997], ["Si", 0.8369, 0.1743, 0.0011], ["C", 0.1618, 0.6634, 0.0141], ["C", 0.332, 0.0035, 0.0149], ["C", 0.1707, 0.1721, 0.0126], ["C", 0.3347, 0.5006, 0.0154], ["C", 0.4961, 0.8355, 0.0144], ["C", 0.5027, 0.3364, 0.0116], ["C", 0.6662, 0.6757, 0.0117], ["C", 0.8347, 0.0052, 0.0136], ["C", 0.6704, 0.1731, 0.0151], ["C", 0.8318, 0.5072, 0.0122], ["C", 0.0029, 0.8389, 0.011], ["C", 0.0047, 0.3372, 0.0139], ["Si", 0.165, 0.6654, 0.0545], ["Si", 0.3326, 0.0007, 0.055], ["Si", 0.1675, 0.1678, 0.0539], ["Si", 0.3332, 0.4994, 0.0551], ["Si", 0.4997, 0.8333, 0.0548], ["Si", 0.5007, 0.3337, 0.0535], ["Si", 0.6667, 0.6685, 0.0535], ["Si", 0.8335, 0.0007, 0.0543], ["Si", 0.6679, 0.1686, 0.055], ["Si", 0.8329, 0.5017, 0.0534], ["Si", 0.0002, 0.8339, 0.0533], ["Si", 0.0013, 0.3343, 0.0543], ["C", 0.1667, 0.5, 0.0679], ["C", 0.3333, 0.8333, 0.0679], ["C", 0.1667, 1.0, 0.0679], ["C", 0.3333, 0.3333, 0.0679], ["C", 0.5, 0.6667, 0.0679], ["C", 0.5, 0.1667, 0.0679], ["C", 0.6667, 0.5, 0.0679], ["C", 0.8333, 0.8333, 0.0679], ["C", 0.6667, 1.0, 0.0679], ["C", 0.8333, 0.3333, 0.0679], ["C", 0.0, 0.6667, 0.0679], ["C", 0.0, 0.1667, 0.0679], ["Si", 0.1667, 0.5, 0.1088], ["Si", 0.3333, 0.8333, 0.1088], ["Si", 0.1667, 1.0, 0.1088], ["Si", 0.3333, 0.3333, 0.1088], ["Si", 0.5, 0.6667, 0.1088], ["Si", 0.5, 0.1667, 0.1088], ["Si", 0.6667, 0.5, 0.1088], ["Si", 0.8333, 0.8333, 0.1088], ["Si", 0.6667, 1.0, 0.1088], ["Si", 0.8333, 0.3333, 0.1088], ["Si", 0.0, 0.6667, 0.1088], ["Si", 0.0, 0.1667, 0.1088], ["C", 0.1667, 0.6667, 0.1225], ["C", 0.3333, 0.0, 0.1225], ["C", 0.1667, 0.1667, 0.1225], ["C", 0.3333, 0.5, 0.1225], ["C", 0.5, 0.8333, 0.1225], ["C", 0.5, 0.3333, 0.1225], ["C", 0.6667, 0.6667, 0.1225], ["C", 0.8333, 0.0, 0.1225], ["C", 0.6667, 0.1667, 0.1225], ["C", 0.8333, 0.5, 0.1225], ["C", 0.0, 0.8333, 0.1225], ["C", 0.0, 0.3333, 0.1225], ["Si", 0.1667, 0.6667, 0.1632], ["Si", 0.3333, 0.0, 0.1632], ["Si", 0.1667, 0.1667, 0.1632], ["Si", 0.3333, 0.5, 0.1632], ["Si", 0.5, 0.8333, 0.1632], ["Si", 0.5, 0.3333, 0.1632], ["Si", 0.6667, 0.6667, 0.1632], ["Si", 0.8333, 0.0, 0.1632], ["Si", 0.6667, 0.1667, 0.1632], ["Si", 0.8333, 0.5, 0.1632], ["Si", 0.0, 0.8333, 0.1632], ["Si", 0.0, 0.3333, 0.1632], ["C", 1.0, 0.5, 0.1767], ["C", 0.1667, 0.8333, 0.1767], ["C", 0.0, 0.0, 0.1767], ["C", 0.1667, 0.3333, 0.1767], ["C", 0.3333, 0.6667, 0.1767], ["C", 0.3333, 0.1667, 0.1767], ["C", 0.5, 0.5, 0.1767], ["C", 0.6667, 0.8333, 0.1767], ["C", 0.5, 1.0, 0.1767], ["C", 0.6667, 0.3333, 0.1767], ["C", 0.8333, 0.6667, 0.1767], ["C", 0.8333, 0.1667, 0.1767], ["Si", 1.0, 0.5, 0.2176], ["Si", 0.1667, 0.8333, 0.2176], ["Si", 0.0, 0.0, 0.2176], ["Si", 0.1667, 0.3333, 0.2176], ["Si", 0.3333, 0.6667, 0.2176], ["Si", 0.3333, 0.1667, 0.2176], ["Si", 0.5, 0.5, 0.2176], ["Si", 0.6667, 0.8333, 0.2176], ["Si", 0.5, 1.0, 0.2176], ["Si", 0.6667, 0.3333, 0.2176], ["Si", 0.8333, 0.6667, 0.2176], ["Si", 0.8333, 0.1667, 0.2176], ["C", 0.1667, 0.6667, 0.2313], ["C", 0.3333, 0.0, 0.2313], ["C", 0.1667, 0.1667, 0.2313], ["C", 0.3333, 0.5, 0.2313], ["C", 0.5, 0.8333, 0.2313], ["C", 0.5, 0.3333, 0.2313], ["C", 0.6667, 0.6667, 0.2313], ["C", 0.8333, 0.0, 0.2313], ["C", 0.6667, 0.1667, 0.2313], ["C", 0.8333, 0.5, 0.2313], ["C", 0.0, 0.8333, 0.2313], ["C", 0.0, 0.3333, 0.2313], ["H", 0.1667, 0.6667, 0.2544], ["H", 0.3333, 0.0, 0.2544], ["H", 0.1667, 0.1667, 0.2544], ["H", 0.3333, 0.5, 0.2544], ["H", 0.5, 0.8333, 0.2544], ["H", 0.5, 0.3333, 0.2544], ["H", 0.6667, 0.6667, 0.2544], ["H", 0.8333, 0.0, 0.2544], ["H", 0.6667, 0.1667, 0.2544], ["H", 0.8333, 0.5, 0.2544], ["H", 0.0, 0.8333, 0.2544], ["H", 0.0, 0.3333, 0.2544], ["O", 0.5148, 0.3618, 0.8605], ["Si", 0.6542, 0.2195, 0.7579], ["O", 0.1339, 0.6669, 0.9216], ["Si", 0.9978, 0.7754, 0.7942], ["O", 0.4795, 0.5089, 0.9647], ["O", 0.1147, 0.5989, 0.726], ["N", 0.5729, 0.8634, 0.8806], ["O", 0.8099, 0.8429, 0.6747], ["O", 0.03, 0.6739, 0.6719], ["O", 0.0696, 0.3325, 0.7312], ["Si", 0.1635, 0.8258, 0.6612], ["O", 0.3407, 0.157, 0.9635], ["N", 0.6762, 0.1101, 0.9224], ["O", 0.5011, 0.4648, 0.7374], ["O", 0.918, 0.8964, 0.918], ["O", 0.3314, 0.3887, 0.6669], ["Si", 0.7298, 0.4923, 0.7977], ["O", 0.6419, 0.3073, 0.6251], ["O", 0.0265, 0.1283, 0.8612], ["O", 0.5425, 0.3503, 0.6746], ["O", 0.0025, 0.0393, 0.9647], ["Si", 0.9956, 0.4938, 0.8038], ["Si", 0.3153, 0.1139, 0.9296], ["O", 0.5044, 0.0243, 0.9691], ["Si", 0.3381, 0.511, 0.951], ["O", 0.5396, 0.6394, 0.8466], ["Si", 0.22, 0.997, 0.828], ["Ga", 0.4116, 0.2694, 0.7393], ["Si", 0.8175, 0.311, 0.9464], ["Si", 0.9727, 0.5731, 0.9072], ["O", 0.8204, 0.697, 0.9619], ["N", 0.6165, 0.772, 0.724], ["Si", 0.0916, 0.0638, 0.7577], ["O", 0.9674, 0.1683, 0.9152], ["Ga", 0.2063, 0.7034, 0.7564], ["O", 0.0253, 0.5859, 0.8732], ["Si", 0.1529, 0.0779, 0.6933], ["O", 0.0526, 0.9027, 0.7707], ["O", 0.5593, 0.8527, 0.671], ["O", 0.0912, 0.169, 0.6768], ["O", 0.6477, 0.7116, 0.9192], ["O", 0.5594, 0.6076, 0.6852], ["Si", 0.8355, 0.8217, 0.6407], ["Si", 0.9687, 0.2125, 0.8816], ["O", 0.3109, 0.6627, 0.8618], ["O", 0.6988, 0.3783, 0.7716], ["O", 0.8263, 0.6665, 0.7904], ["O", 0.8375, 0.1902, 0.9661], ["Ga", 0.5365, 0.8553, 0.7437], ["N", 0.8123, 0.1842, 0.6315], ["O", 0.066, 0.0273, 0.7234], ["O", 0.3575, 0.6951, 0.6289], ["O", 0.3155, 0.6343, 0.9678], ["O", 0.1144, 0.5177, 0.8265], ["Si", 0.0132, 0.0591, 0.93], ["Si", 0.9558, 0.2531, 0.7569], ["O", 0.3189, 0.3998, 0.8329], ["Si", 0.1559, 0.482, 0.7129], ["O", 0.3175, 0.8445, 0.6715], ["O", 0.6016, 0.1498, 0.6744], ["O", 0.6921, 0.8151, 0.6256], ["Si", 0.5105, 0.7372, 0.9114], ["Si", 0.1617, 0.3277, 0.6617], ["O", 0.5482, 0.118, 0.8692], ["O", 0.1304, 0.9444, 0.6744], ["O", 0.9641, 0.4628, 0.9647], ["Si", 0.2698, 0.8111, 0.9352], ["O", 0.7894, 0.1991, 0.747], ["Si", 0.1397, 0.5402, 0.8615], ["O", 0.5817, 0.4696, 0.8107], ["Si", 0.4441, 0.3598, 0.6487], ["Si", 0.9111, 0.5638, 0.649], ["O", 0.1977, 0.3601, 0.9632], ["Si", 0.5857, 0.975, 0.9461], ["Si", 0.4895, 0.4701, 0.8391], ["O", 0.3297, 0.5604, 0.7196], ["O", 0.8046, 0.1559, 0.8705], ["Si", 0.4828, 0.7578, 0.8518], ["O", 0.0621, 0.6582, 0.7849], ["N", 0.5448, 0.206, 0.73], ["O", 0.4433, 0.2258, 0.9082], ["O", 0.1215, 0.436, 0.6794], ["O", 0.9995, 0.5246, 0.6254], ["O", 0.175, 0.1016, 0.8121], ["O", 0.1709, 0.8408, 0.6267], ["Si", 0.4356, 0.8421, 0.6491], ["O", 0.0913, 0.3839, 0.8759], ["O", 0.6864, 0.3276, 0.9629], ["Si", 0.6478, 0.0607, 0.8872], ["O", 0.289, 0.9572, 0.9198], ["O", 0.6624, 0.893, 0.9647], ["O", 0.5203, 0.4937, 0.6263], ["O", 0.3317, 0.1594, 0.7007], ["O", 0.8451, 0.4677, 0.8172], ["O", 0.9883, 0.3769, 0.7812], ["Si", 0.4588, 0.9404, 0.7983], ["Si", 0.7251, 0.2531, 0.6486], ["N", 0.39, 0.8331, 0.767], ["O", 0.5845, 0.0936, 0.7839], ["O", 0.0698, 0.8356, 0.8257], ["O", 0.2039, 0.8261, 0.9663], ["O", 0.3381, 0.9698, 0.8119], ["N", 0.4407, 0.828, 0.9301], ["O", 0.9791, 0.1206, 0.7677], ["O", 0.8167, 0.4116, 0.6659], ["O", 0.3744, 0.5632, 0.9173], ["O", 0.5028, 0.8544, 0.8217], ["Ga", 0.1839, 0.2207, 0.8407], ["O", 0.8792, 0.4, 0.9154], ["Si", 0.647, 0.7852, 0.6863], ["Si", 0.4914, 0.581, 0.7178], ["Si", 0.8064, 0.732, 0.9278], ["O", 0.8614, 0.6354, 0.9101], ["O", 0.1783, 0.1274, 0.9197], ["O", 0.3515, 0.2086, 0.6292], ["O", 0.1402, 0.3294, 0.6277], ["Si", 0.5163, 0.2105, 0.6934], ["O", 0.2563, 0.1911, 0.7614], ["Si", 0.4572, 0.2001, 0.8744], ["N", 0.8435, 0.6663, 0.6309], ["O", 0.9755, 0.9659, 0.6274], ["O", 0.4933, 0.9779, 0.627], ["O", 0.2944, 0.0918, 0.8579]]}, "structure_after_r2scan": {"lattice_angstrom": [[9.228, 5.328, 0.0], [-9.228, 5.328, 0.0], [0.0, 0.0, 46.273]], "sites_fractional": [["Si", 0.9996, 0.4989, 0.5907], ["Si", 0.1665, 0.8318, 0.5912], ["Si", 0.9953, 0.9929, 0.5922], ["Si", 0.1596, 0.3286, 0.5925], ["Si", 0.3367, 0.6673, 0.5929], ["Si", 0.3354, 0.17, 0.5933], ["Si", 0.5025, 0.4965, 0.5915], ["Si", 0.6709, 0.8293, 0.591], ["Si", 0.5002, 0.9947, 0.5916], ["Si", 0.6609, 0.3236, 0.5902], ["Si", 0.833, 0.6583, 0.5922], ["Si", 0.8282, 0.1671, 0.5957], ["C", 0.1697, 0.6663, 0.5786], ["C", 0.334, 0.0009, 0.5797], ["C", 0.1644, 0.1626, 0.5802], ["C", 0.3322, 0.497, 0.5805], ["C", 0.5025, 0.8296, 0.5785], ["C", 0.4984, 0.3306, 0.5775], ["C", 0.6678, 0.6619, 0.578], ["C", 0.8336, 0.0012, 0.5793], ["C", 0.6633, 0.1601, 0.5778], ["C", 0.83, 0.4936, 0.5781], ["C", 0.9986, 0.8285, 0.5783], ["C", 0.9975, 0.3311, 0.5789], ["Si", 0.1677, 0.6666, 0.5378], ["Si", 0.3338, 0.0011, 0.5382], ["Si", 0.1659, 0.1656, 0.5384], ["Si", 0.3328, 0.4997, 0.5384], ["Si", 0.5008, 0.8328, 0.5377], ["Si", 0.4994, 0.3325, 0.5373], ["Si", 0.6671, 0.6655, 0.5375], ["Si", 0.8334, 0.0012, 0.5383], ["Si", 0.6663, 0.165, 0.5377], ["Si", 0.8324, 0.4991, 0.5375], ["Si", 0.9993, 0.8322, 0.5377], ["Si", 0.9989, 0.3323, 0.5382], ["C", 0.1667, 0.5, 0.5243], ["C", 0.3333, 0.8333, 0.5243], ["C", 0.1667, 1.0, 0.5243], ["C", 0.3333, 0.3333, 0.5243], ["C", 0.5, 0.6667, 0.5243], ["C", 0.5, 0.1667, 0.5243], ["C", 0.6667, 0.5, 0.5243], ["C", 0.8333, 0.8333, 0.5243], ["C", 0.6667, 1.0, 0.5243], ["C", 0.8333, 0.3333, 0.5243], ["C", 0.0, 0.6667, 0.5243], ["C", 0.0, 0.1667, 0.5243], ["Si", 0.1667, 0.5, 0.4834], ["Si", 0.3333, 0.8333, 0.4834], ["Si", 0.1667, 1.0, 0.4834], ["Si", 0.3333, 0.3333, 0.4834], ["Si", 0.5, 0.6667, 0.4834], ["Si", 0.5, 0.1667, 0.4834], ["Si", 0.6667, 0.5, 0.4834], ["Si", 0.8333, 0.8333, 0.4834], ["Si", 0.6667, 1.0, 0.4834], ["Si", 0.8333, 0.3333, 0.4834], ["Si", 0.0, 0.6667, 0.4834], ["Si", 0.0, 0.1667, 0.4834], ["C", 0.1667, 0.6667, 0.4698], ["C", 0.3333, 0.0, 0.4698], ["C", 0.1667, 0.1667, 0.4698], ["C", 0.3333, 0.5, 0.4698], ["C", 0.5, 0.8333, 0.4698], ["C", 0.5, 0.3333, 0.4698], ["C", 0.6667, 0.6667, 0.4698], ["C", 0.8333, 0.0, 0.4698], ["C", 0.6667, 0.1667, 0.4698], ["C", 0.8333, 0.5, 0.4698], ["C", 0.0, 0.8333, 0.4698], ["C", 0.0, 0.3333, 0.4698], ["Si", 0.1667, 0.6667, 0.429], ["Si", 0.3333, 0.0, 0.429], ["Si", 0.1667, 0.1667, 0.429], ["Si", 0.3333, 0.5, 0.429], ["Si", 0.5, 0.8333, 0.429], ["Si", 0.5, 0.3333, 0.429], ["Si", 0.6667, 0.6667, 0.429], ["Si", 0.8333, 0.0, 0.429], ["Si", 0.6667, 0.1667, 0.429], ["Si", 0.8333, 0.5, 0.429], ["Si", 0.0, 0.8333, 0.429], ["Si", 0.0, 0.3333, 0.429], ["C", 1.0, 0.5, 0.4155], ["C", 0.1667, 0.8333, 0.4155], ["C", 0.0, 0.0, 0.4155], ["C", 0.1667, 0.3333, 0.4155], ["C", 0.3333, 0.6667, 0.4155], ["C", 0.3333, 0.1667, 0.4155], ["C", 0.5, 0.5, 0.4155], ["C", 0.6667, 0.8333, 0.4155], ["C", 0.5, 1.0, 0.4155], ["C", 0.6667, 0.3333, 0.4155], ["C", 0.8333, 0.6667, 0.4155], ["C", 0.8333, 0.1667, 0.4155], ["Si", 1.0, 0.5, 0.3746], ["Si", 0.1667, 0.8333, 0.3746], ["Si", 0.0, 0.0, 0.3746], ["Si", 0.1667, 0.3333, 0.3746], ["Si", 0.3333, 0.6667, 0.3746], ["Si", 0.3333, 0.1667, 0.3746], ["Si", 0.5, 0.5, 0.3746], ["Si", 0.6667, 0.8333, 0.3746], ["Si", 0.5, 1.0, 0.3746], ["Si", 0.6667, 0.3333, 0.3746], ["Si", 0.8333, 0.6667, 0.3746], ["Si", 0.8333, 0.1667, 0.3746], ["C", 0.1667, 0.6667, 0.3609], ["C", 0.3333, 0.0, 0.3609], ["C", 0.1667, 0.1667, 0.3609], ["C", 0.3333, 0.5, 0.3609], ["C", 0.5, 0.8333, 0.3609], ["C", 0.5, 0.3333, 0.3609], ["C", 0.6667, 0.6667, 0.3609], ["C", 0.8333, 0.0, 0.3609], ["C", 0.6667, 0.1667, 0.3609], ["C", 0.8333, 0.5, 0.3609], ["C", 0.0, 0.8333, 0.3609], ["C", 0.0, 0.3333, 0.3609], ["H", 0.1667, 0.6667, 0.3378], ["H", 0.3333, 0.0, 0.3378], ["H", 0.1667, 0.1667, 0.3378], ["H", 0.3333, 0.5, 0.3378], ["H", 0.5, 0.8333, 0.3378], ["H", 0.5, 0.3333, 0.3378], ["H", 0.6667, 0.6667, 0.3378], ["H", 0.8333, 0.0, 0.3378], ["H", 0.6667, 0.1667, 0.3378], ["H", 0.8333, 0.5, 0.3378], ["H", 0.0, 0.8333, 0.3378], ["H", 0.0, 0.3333, 0.3378], ["Si", 0.9991, 0.5021, 0.0016], ["Si", 0.1727, 0.8321, 0.0002], ["Si", 0.0007, 0.0074, 0.9992], ["Si", 0.1701, 0.3367, 0.9999], ["Si", 0.3287, 0.6614, 0.0027], ["Si", 0.3349, 0.1657, 0.9984], ["Si", 0.4984, 0.5033, 0.0002], ["Si", 0.6639, 0.8447, 0.9989], ["Si", 0.5004, 0.005, 0.0025], ["Si", 0.6704, 0.3366, 0.9995], ["Si", 0.8302, 0.6732, 0.9973], ["Si", 0.8361, 0.1742, 0.0006], ["C", 0.1648, 0.6658, 0.015], ["C", 0.3327, 0.0024, 0.0142], ["C", 0.1697, 0.1693, 0.0125], ["C", 0.3339, 0.4988, 0.0156], ["C", 0.4959, 0.8339, 0.0141], ["C", 0.5015, 0.3352, 0.0116], ["C", 0.6658, 0.6738, 0.0118], ["C", 0.8341, 0.0049, 0.0132], ["C", 0.669, 0.1711, 0.0146], ["C", 0.8323, 0.5071, 0.0132], ["C", 0.0021, 0.837, 0.0107], ["C", 0.0039, 0.3366, 0.0141], ["Si", 0.166, 0.6662, 0.0551], ["Si", 0.3328, 0.0005, 0.0546], ["Si", 0.1675, 0.1672, 0.0539], ["Si", 0.3331, 0.4992, 0.0552], ["Si", 0.4994, 0.833, 0.0547], ["Si", 0.5002, 0.3333, 0.0536], ["Si", 0.6665, 0.6682, 0.0536], ["Si", 0.8333, 0.0009, 0.0541], ["Si", 0.6674, 0.1678, 0.0548], ["Si", 0.8327, 0.5017, 0.054], ["Si", 0.0002, 0.8336, 0.0533], ["Si", 0.0011, 0.3336, 0.0546], ["C", 0.1667, 0.5, 0.0679], ["C", 0.3333, 0.8333, 0.0679], ["C", 0.1667, 1.0, 0.0679], ["C", 0.3333, 0.3333, 0.0679], ["C", 0.5, 0.6667, 0.0679], ["C", 0.5, 0.1667, 0.0679], ["C", 0.6667, 0.5, 0.0679], ["C", 0.8333, 0.8333, 0.0679], ["C", 0.6667, 1.0, 0.0679], ["C", 0.8333, 0.3333, 0.0679], ["C", 0.0, 0.6667, 0.0679], ["C", 0.0, 0.1667, 0.0679], ["Si", 0.1667, 0.5, 0.1088], ["Si", 0.3333, 0.8333, 0.1088], ["Si", 0.1667, 1.0, 0.1088], ["Si", 0.3333, 0.3333, 0.1088], ["Si", 0.5, 0.6667, 0.1088], ["Si", 0.5, 0.1667, 0.1088], ["Si", 0.6667, 0.5, 0.1088], ["Si", 0.8333, 0.8333, 0.1088], ["Si", 0.6667, 1.0, 0.1088], ["Si", 0.8333, 0.3333, 0.1088], ["Si", 0.0, 0.6667, 0.1088], ["Si", 0.0, 0.1667, 0.1088], ["C", 0.1667, 0.6667, 0.1225], ["C", 0.3333, 0.0, 0.1225], ["C", 0.1667, 0.1667, 0.1225], ["C", 0.3333, 0.5, 0.1225], ["C", 0.5, 0.8333, 0.1225], ["C", 0.5, 0.3333, 0.1225], ["C", 0.6667, 0.6667, 0.1225], ["C", 0.8333, 0.0, 0.1225], ["C", 0.6667, 0.1667, 0.1225], ["C", 0.8333, 0.5, 0.1225], ["C", 0.0, 0.8333, 0.1225], ["C", 0.0, 0.3333, 0.1225], ["Si", 0.1667, 0.6667, 0.1632], ["Si", 0.3333, 0.0, 0.1632], ["Si", 0.1667, 0.1667, 0.1632], ["Si", 0.3333, 0.5, 0.1632], ["Si", 0.5, 0.8333, 0.1632], ["Si", 0.5, 0.3333, 0.1632], ["Si", 0.6667, 0.6667, 0.1632], ["Si", 0.8333, 0.0, 0.1632], ["Si", 0.6667, 0.1667, 0.1632], ["Si", 0.8333, 0.5, 0.1632], ["Si", 0.0, 0.8333, 0.1632], ["Si", 0.0, 0.3333, 0.1632], ["C", 1.0, 0.5, 0.1767], ["C", 0.1667, 0.8333, 0.1767], ["C", 0.0, 0.0, 0.1767], ["C", 0.1667, 0.3333, 0.1767], ["C", 0.3333, 0.6667, 0.1767], ["C", 0.3333, 0.1667, 0.1767], ["C", 0.5, 0.5, 0.1767], ["C", 0.6667, 0.8333, 0.1767], ["C", 0.5, 1.0, 0.1767], ["C", 0.6667, 0.3333, 0.1767], ["C", 0.8333, 0.6667, 0.1767], ["C", 0.8333, 0.1667, 0.1767], ["Si", 1.0, 0.5, 0.2176], ["Si", 0.1667, 0.8333, 0.2176], ["Si", 0.0, 0.0, 0.2176], ["Si", 0.1667, 0.3333, 0.2176], ["Si", 0.3333, 0.6667, 0.2176], ["Si", 0.3333, 0.1667, 0.2176], ["Si", 0.5, 0.5, 0.2176], ["Si", 0.6667, 0.8333, 0.2176], ["Si", 0.5, 1.0, 0.2176], ["Si", 0.6667, 0.3333, 0.2176], ["Si", 0.8333, 0.6667, 0.2176], ["Si", 0.8333, 0.1667, 0.2176], ["C", 0.1667, 0.6667, 0.2313], ["C", 0.3333, 0.0, 0.2313], ["C", 0.1667, 0.1667, 0.2313], ["C", 0.3333, 0.5, 0.2313], ["C", 0.5, 0.8333, 0.2313], ["C", 0.5, 0.3333, 0.2313], ["C", 0.6667, 0.6667, 0.2313], ["C", 0.8333, 0.0, 0.2313], ["C", 0.6667, 0.1667, 0.2313], ["C", 0.8333, 0.5, 0.2313], ["C", 0.0, 0.8333, 0.2313], ["C", 0.0, 0.3333, 0.2313], ["H", 0.1667, 0.6667, 0.2544], ["H", 0.3333, 0.0, 0.2544], ["H", 0.1667, 0.1667, 0.2544], ["H", 0.3333, 0.5, 0.2544], ["H", 0.5, 0.8333, 0.2544], ["H", 0.5, 0.3333, 0.2544], ["H", 0.6667, 0.6667, 0.2544], ["H", 0.8333, 0.0, 0.2544], ["H", 0.6667, 0.1667, 0.2544], ["H", 0.8333, 0.5, 0.2544], ["H", 0.0, 0.8333, 0.2544], ["H", 0.0, 0.3333, 0.2544], ["O", 0.502, 0.3323, 0.8577], ["Si", 0.6471, 0.191, 0.756], ["O", 0.1257, 0.662, 0.9201], ["Si", 0.9795, 0.7446, 0.7941], ["O", 0.4757, 0.5053, 0.965], ["O", 0.0947, 0.5696, 0.7255], ["N", 0.5492, 0.8277, 0.8781], ["O", 0.8043, 0.8325, 0.6751], ["O", 0.0289, 0.6636, 0.6718], ["O", 0.072, 0.3137, 0.7321], ["Si", 0.16, 0.8156, 0.6606], ["O", 0.3411, 0.1542, 0.9629], ["N", 0.6627, 0.0682, 0.9183], ["O", 0.4827, 0.4372, 0.7349], ["O", 0.9129, 0.8821, 0.9185], ["O", 0.3246, 0.3721, 0.668], ["Si", 0.7124, 0.4597, 0.7967], ["O", 0.6415, 0.3036, 0.6252], ["O", 0.0126, 0.0939, 0.862], ["O", 0.5363, 0.3374, 0.6745], ["O", 0.9981, 0.0323, 0.9646], ["Si", 0.9743, 0.4597, 0.8033], ["Si", 0.3114, 0.1046, 0.9293], ["O", 0.5064, 0.0171, 0.9677], ["Si", 0.3317, 0.5018, 0.9516], ["O", 0.5193, 0.6052, 0.8431], ["Si", 0.2045, 0.9676, 0.8267], ["Ga", 0.4029, 0.2429, 0.7386], ["Si", 0.8421, 0.3441, 0.9513], ["Si", 0.9651, 0.5645, 0.9064], ["O", 0.8147, 0.6848, 0.9618], ["N", 0.6043, 0.7483, 0.7235], ["Si", 0.0877, 0.0378, 0.7586], ["O", 0.9557, 0.149, 0.9144], ["Ga", 0.1774, 0.6778, 0.7557], ["O", 0.0114, 0.5618, 0.8726], ["Si", 0.1472, 0.0624, 0.6933], ["O", 0.0384, 0.8695, 0.7699], ["O", 0.5521, 0.8413, 0.6717], ["O", 0.0843, 0.1542, 0.6776], ["O", 0.6394, 0.6993, 0.9187], ["O", 0.5536, 0.593, 0.6831], ["Si", 0.8327, 0.8163, 0.6407], ["Si", 0.9484, 0.1787, 0.8805], ["O", 0.2922, 0.6255, 0.8605], ["O", 0.6897, 0.348, 0.7706], ["O", 0.808, 0.6359, 0.7907], ["O", 0.8415, 0.2026, 0.9654], ["Ga", 0.4899, 0.7988, 0.7405], ["N", 0.8135, 0.1797, 0.6313], ["O", 0.0657, 0.0095, 0.7239], ["O", 0.3553, 0.6893, 0.6289], ["O", 0.3062, 0.6231, 0.9683], ["O", 0.0959, 0.4909, 0.8257], ["Si", 0.0066, 0.0459, 0.9299], ["Si", 0.9498, 0.2268, 0.7563], ["O", 0.2993, 0.362, 0.8307], ["Si", 0.1468, 0.4608, 0.7128], ["O", 0.3152, 0.8385, 0.6715], ["O", 0.6019, 0.141, 0.6734], ["O", 0.6899, 0.8116, 0.626], ["Si", 0.4972, 0.7178, 0.9107], ["Si", 0.1553, 0.311, 0.6615], ["O", 0.5317, 0.0869, 0.8667], ["O", 0.1215, 0.9299, 0.674], ["O", 0.9811, 0.4849, 0.9667], ["Si", 0.2633, 0.7998, 0.9351], ["O", 0.785, 0.174, 0.7455], ["Si", 0.1202, 0.5092, 0.8606], ["O", 0.56, 0.4331, 0.8077], ["Si", 0.4398, 0.3501, 0.6485], ["Si", 0.9077, 0.5569, 0.6488], ["O", 0.1927, 0.3514, 0.9637], ["Si", 0.5781, 0.9563, 0.9446], ["Si", 0.4701, 0.4358, 0.8364], ["O", 0.3237, 0.5513, 0.7191], ["O", 0.7876, 0.119, 0.8672], ["Si", 0.4617, 0.7219, 0.8495], ["O", 0.0376, 0.6236, 0.7843], ["N", 0.539, 0.1839, 0.7285], ["O", 0.4351, 0.2084, 0.9061], ["O", 0.1124, 0.4162, 0.6796], ["O", 0.9967, 0.5187, 0.6253], ["O", 0.1463, 0.0632, 0.8112], ["O", 0.1699, 0.8341, 0.6264], ["Si", 0.4332, 0.8358, 0.6488], ["O", 0.0676, 0.3508, 0.8738], ["O", 0.6959, 0.3397, 0.9641], ["Si", 0.6301, 0.0242, 0.8844], ["O", 0.2853, 0.9475, 0.92], ["O", 0.6596, 0.8837, 0.9645], ["O", 0.5132, 0.4861, 0.6268], ["O", 0.326, 0.1417, 0.7002], ["O", 0.8246, 0.4342, 0.817], ["O", 0.9731, 0.3453, 0.7811], ["Si", 0.4419, 0.9119, 0.7962], ["Si", 0.7256, 0.2481, 0.648], ["N", 0.3637, 0.8023, 0.7652], ["O", 0.572, 0.0591, 0.7809], ["O", 0.0576, 0.8029, 0.8251], ["O", 0.1993, 0.8166, 0.9662], ["O", 0.325, 0.9481, 0.8094], ["N", 0.4277, 0.8066, 0.9302], ["O", 0.9756, 0.0969, 0.7676], ["O", 0.8142, 0.405, 0.666], ["O", 0.3637, 0.5447, 0.9172], ["O", 0.4791, 0.8199, 0.8194], ["Ga", 0.165, 0.186, 0.8404], ["O", 0.8799, 0.3959, 0.9178], ["Si", 0.6397, 0.7704, 0.6857], ["Si", 0.4819, 0.5577, 0.7152], ["Si", 0.7971, 0.7186, 0.9278], ["O", 0.8502, 0.622, 0.9091], ["O", 0.1722, 0.115, 0.9195], ["O", 0.3486, 0.2002, 0.6291], ["O", 0.1392, 0.3186, 0.6277], ["Si", 0.5127, 0.1963, 0.6923], ["O", 0.2562, 0.1558, 0.7628], ["Si", 0.4452, 0.1725, 0.8727], ["N", 0.8414, 0.6615, 0.6312], ["O", 0.9719, 0.961, 0.6275], ["O", 0.4918, 0.9724, 0.6271], ["O", 0.28, 0.0655, 0.8562]]}, "definitions": "The barrier for holes is the channel's valence edge less the insulator's, and that for electrons is the insulator's conduction edge less the channel's. By our own rule, the glass's valence edge passes over one filled level for every 20 anions, which in oxides usually puts it 0.2 to 0.7 eV under the highest, and with nitrogen can put it further. Its conduction edge passes over up to as many empty levels that are spread over fewer than ten atoms.", "run_times": ["r²SCAN and HSE06 on the channel's crystal (8 atoms): 8 s on 16 vCPUs (Intel Xeon).", "melt, quench and vibrations of the glass with PET-MAD, 6 runs (117 atoms): 2,548 to 3,934 s each on 4 vCPUs (AMD EPYC).", "r²SCAN relaxation of the glass in the DFT code, 6 runs (117 atoms): 154 to 211 s each on 16 vCPUs (AMD EPYC).", "levels of the glass in the DFT code, once with HSE06 and twice with dielectric-dependent PBE0, 6 runs (117 atoms): 202 to 371 s each on 16 vCPUs (AMD EPYC).", "melt and quench of the insulator on the channel with PET-MAD, 10 runs (291 atoms): 1,149 to 1,743 s each on 16 vCPUs (AMD EPYC, Intel Xeon).", "r²SCAN relaxation of the stack in the DFT code, 10 runs (387 atoms): 165 to 654 s each on 16 vCPUs (AMD EPYC, Intel Xeon)."]}